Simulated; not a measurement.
{"formula": "Al2BiSb", "space_group": "I-42d", "property": "point defect", "of": {"defect": "O on Bi's site"}, "method": {"name": "HSE06 supercell at one k-point, with the atoms held where r²SCAN+rVV10 left them after a search in PBEsol, and corrected for its size", "program": "VASP 6.6.1, with our DFT code for the band gap and the permittivities, and pydefect 0.10.1 for the correction"}, "notes": ["Charges from +1 to −3 were calculated, in a supercell of 48 atoms whose images lie 11.7 Å apart. There, at one mean-value k-point, away from Γ, VASP relaxed 20 defect structures with PBEsol, and then, with r²SCAN+rVV10, the best at each charge that the defect held. A relaxation stops, often at its first step in the second functional, once it is predicted to gain under 4 meV more in the first or 8 meV in the second, and that gain is counted. One that runs out of steps may have up to 50 meV left. The size correction (after Kumagai and Oba) uses a static permittivity of 13.4.", "Only the nearest neighbours are listed, so longer bonds may be left out.", "The remaining notes are on the crystal's structure and ground state.", "The ground state's two gaps alone don't show whether spin–orbit coupling has inverted the bands.", "Without spin–orbit coupling, the gap in r²SCAN+rVV10 of a compound of Pb, Bi or Po can be far wider than the real one, as it is in PbTe and Bi₂Te₃.", "With spin–orbit coupling a gap in r²SCAN+rVV10 is usually too narrow, unless the bands are inverted, so it needn't be nearer the real one than the gap without."], "structure": {"cell": {"a": 6.247, "c": 12.489}, "sites": [["Al", "8d", 0.2591, 0.25, 0.125], ["Bi", "4a", 0, 0, 0], ["Sb", "4b", 0, 0, 0.5]], "relaxed_in": "r²SCAN+rVV10", "starting_structure": "a calculated one from the Alexandria database"}, "values": {"host_band_gap_eV": 1.26, "stable_charges": [1, -1], "transition_levels": [{"charges": "+1/-1", "above_valence_band_eV": 0.53, "below_conduction_band_eV": 0.73}]}, "ground_state": {"method": "r²SCAN+rVV10", "program": "our DFT code", "energy_above_hull_meV_per_atom": 14, "magnetic_order": "none"}, "notes_on_the_results": {"notes": ["VASP then ran HSE06 on five of the defect's structures and on the perfect cell, with the atoms held. Those are the states that were stable in r²SCAN or might become so, and the hybrid hasn't tested any other charge. The valence-band top is the perfect cell's highest level, moved by r²SCAN's step from its k-point to the true top, and the gap of 1.3 eV is HSE06's by our DFT code. These values leave out spin–orbit coupling, which narrows the ground state's gap by 0.39 eV.", "As the Fermi level rises through the gap, the defect's charge goes from +1 to −1. (+1/−1) lies 0.53 eV above the valence-band top and 0.73 eV below the conduction-band bottom. It takes more than one electron at once (negative U), and there the charge 0 lies 0.15 eV higher.", "Counting from the valence-band top, the study from r²SCAN+rVV10's energies, in the same gap, has (+1/−1) at 0.40 eV.", "At a charge of +1, it has 3 Al at 1.93 Å, where Bi had 4 Al at 2.74 Å (of which 1 Al is now 4.18 Å away), and lies 0.8 Å off the site. At a charge of −1, it has 3 Al at 1.86 to 1.97 Å, where Bi had 4 Al at 2.74 Å (of which 1 Al is now 3.33 Å away), and lies 0.9 Å off the site, and one Al atom has moved 1.4 Å towards the defect's site."], "on_the_method": {"known_error": "Twenty donors' levels were 0.13 eV from measured ones on average, but the eight deeper than 0.1 eV were 0.3 off and the worst 1.2."}}, "run_times": {"this_property": ["Our DFT code, r²SCAN single point, 2 runs (8 atoms): 5 s (36 k-points) and 8 s (147 k-points) on 4 vCPUs (AMD EPYC).", "Our DFT code, r²SCAN single point with band energies, 2 runs (8 atoms, 36 k-points): 6 s (bands at 14 k-points) and 10 s (bands at 49 k-points) on 4 vCPUs (AMD EPYC).", "Our DFT code, HSE06 single point with band energies (8 atoms, 75 k-points, bands at 3 k-points): 60 s on 16 vCPUs (AMD EPYC).", "Our DFT code, r²SCAN single point with band energies (8 atoms, 75 k-points, bands at 4 k-points): 6 s on 4 vCPUs (AMD EPYC).", "Our DFT code, r²SCAN DFPT Γ-point phonons, permittivity and Born charges with their ground state (8 atoms, 5×5×5 k-mesh, 9×9×9 k-mesh for the density and further k-points of its own for the field's response): 75 s on 16 vCPUs (AMD EPYC).", "pydefect, finite-size charge corrections, 24 runs: 2 to 4 s each on 4 vCPUs, summing to 64 s.", "Its runs, timed or not, include those on the perfect crystal, and the semilocal search for the defect's structures."]}}